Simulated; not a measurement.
{"film": "CoAl", "face": "CoAl(110)", "precursor": "Co(iPr-dad)2", "co_reactants": ["AlH3(N(CH3)3)"], "abbreviations": {"iPr-dad": "1,4-diisopropyl-1,4-diazabutadiene, C8H16N2"}, "about": "A calculated cycle of thermal atomic layer deposition (ALD), in growth on one face of the film itself, so it says nothing of nucleation on another material. Its values are calculated, and use a measurement only where they say so. The precursor and the process may never have been tried, and volatility wasn't calculated. * marks an adsorbed species, (g) a gas and (s) a solid. Formulas show which atoms are joined, and no multiple bonds.", "caveat": "In rev-vdW-DF2's tests of this slab with Cl, CO and an adatom, a finer k-mesh than the energies' moved an energy of adsorption by up to 0.02 eV (0.8%), a wider cell (where the site was the same) by 0.006 eV (0.3%), and more held layers by 0.04 eV (1.9%), where the percentages are of those energies' mean size. The clean slab has no moment in rev-vdW-DF2, but r²SCAN+rVV10 has a magnetic state that is 41 meV an atom lower, which isn't used.", "series": ["Thermal ALD on CoAl(110) with AlH3(N(CH3)3), in which the metal's precursor changes", "Thermal ALD on CoAl(110) from Co(iPr-dad)2, in which the co-reactant changes", "Thermal ALD from Co(iPr-dad)2 and AlH3(N(CH3)3), in which the film or its face changes"], "conditions": "Co(iPr-dad)2 at 10 Pa for 2 s, then AlH3(N(CH3)3) at 100 Pa for 10 s, each followed by 5 s in vacuum.", "method": {"slab": "The slab was cut from the crystal at rev-vdW-DF2's lattice (a = 2.839 Å), and is 6.2 Å thick, with its lowest 50% of atoms held and Al and Co outermost. It's the face that NiAl and RhAl have lowest in rev-vdW-DF2, and its surface energy is 5% above that of CoAl's own lowest, (210), at the middle of the film's range of chemical potentials.", "dft": "Plane-wave PAW DFT in our DFT code. Each adsorbed fragment and each step was calculated alone on a slab about 11 to 14 Å wide. Learned potentials proposed poses and paths, and rev-vdW-DF2 gave the structures and the adsorbates' harmonic vibrations. r²SCAN+rVV10, optB88-vdW and RPBE are single points on those. optB88-vdW is close kin to rev-vdW-DF2, so their agreement shows little. RPBE has no dispersion, and can leave a molecule unbound on those structures, which acts as a false barrier to its landing, so its kinetics means little for bulky precursors. r²SCAN+rVV10 would make this slab a magnet, so for states with a moment it ran without spin, and rev-vdW-DF2's change with spin was added. ", "network": "The steps were listed by rule: the loss of each ligand, the scissions of small fragments, chosen transfers of H and of ligands, and the ways to volatile products. A step outside that list may be faster. A metal complex or silane that any of our cycles doses is taken only in the pose in which it lands, even where a step makes it on the face. Some have a form that is lower by 0.2 to about 2 eV, so such a step can be far too slow. A larger ligand breaks down only by the one or two routes that a rough search with the learned potential PET-MAD found easiest, and takes H in one order. That choice matters: for one Ru precursor, adding other cycles' carbon fragments cut the growth 7 to 600 times, and the precursor's own deposition thousands of times. The co-reactant by itself runs on all this cycle's steps, which depend on the precursor's ligands, so its own deposit, and whether growth counts as self-limited, can differ greatly between cycles on one face.", "rates": "Harmonic transition-state theory, on the adsorbates' own modes less a saddle's lowest, with those under 50 cm⁻¹ raised to that, and ideal gases with their full entropy. There's no tunnelling, and equivalent paths count once. Diffusion and a molecule's landing in its adsorbed state are assumed to have no barrier. An atom joins or leaves a solid, with no barrier, as a bare adatom. On a flat face a lone one usually lies well above the solid, so the last ligand may leave more easily at a real step or island. A metal atom can also do so with one of the face's O, as at a kink, and in a further run with one halogen. Either can give etching, which may or may not be real. Where DFT's layers of a compound film's own elements, or of Al or Zn, gather into islands, atoms also pass straight between those and the solids, which can speed etching as well as growth, though a step's values are a lone adatom's. Other atoms first have to leave theirs.", "simulation": "Our own mean-field rate equations, with 15 sites a nm² and nothing fitted to measurements, ran from the clean face for up to 100 cycles. Residues can go on building up for thousands, so even a growth that isn't marked as still changing may later fall, or stop. By-products never return, one with a metal, Si or B but no C or H leaves no faster than its vapour pressure in that functional allows (where it isn't also a reactant, and the calculated solids and 100 Pa of O2 can make it up; RPBE's is often many powers of ten above the others', and can give false etching), and the face keeps its structure. In a cycle, residues stay on top and block the face, and a solid that their chemical potentials favour is only noted. The precursor was also run by itself, on the steps that all its cycles on this face share, and once more with its metal's carbides, nitrides, oxides and phosphides free to grow and one atomic layer of the film within reach. Any carbon of its own can also become graphite, with no barrier, in a third such run, and in no other. In those three its own O, and its N except on a nitride, are crowded as its other fragments are. No other solid has a surface of its own, so the model can miss the growth of an oxide that ends a real window. The cycles ended sooner only where they repeated exactly, or were very slow to integrate. Any others are marked as still changing if their deposit varied by over 5% plus 0.005 atoms a nm² in the last 30, unless they swing. A swing's mean can depend on the time steps. The metal and each calculated compound of the film's two elements can grow, with no barrier to nucleation or to mixing, though a bare metal atom reaches a compound only through its pure solid, and one atomic layer of the earlier film can react in each cycle, or in the whole of a reactant's run by itself. Many windows rest on that depth. Bare foreign adatoms that are under 1e-20 a site name no solid, unless the face also holds islands of them, or bare carbon chains.", "crowding": "A fragment's binding weakens as in DFT's layers of it, or of one with the same two or more atoms other than H, and steeply beyond the densest, which a small cell can make too sharp for a large ligand. Any other, and NH3, is raised by the layer's spreading pressure times its van der Waals footprint, and if it's volatile by at most its binding. Any attraction in DFT's layers is left out, unless single atoms gather into islands. A gas with a calculated vapour pressure counts as volatile above 1e-4 Pa, a sharp switch that can itself start or stop the growth. Only this cycle's own layers lend their curves, so another cycle on this face may crowd the same fragment differently. A molecule that may lie on top of the layer takes almost no room, so one that evaporates slowly can pile up past a layer. A metal complex's saddle is raised as its reactants are, and any other by the mean of its two sides. There are no hydrogen bonds between unlike species, so NH3 and H2O are hindered too much. In 5678 of our rev-vdW-DF2 calculations of a fragment or a saddle in a layer of another, made after this rule was chosen, the mean rise was 0.52 eV, and 0.80 eV by this rule, whose mean error was 0.50 eV (77% of the rises' mean size). 40% of those layers were of O, CO, Cl or F, and 75% on pure metals. A full layer can jam, since a step's products need their whole size in it, which can give a false lack of growth. Growth can be very sensitive to those sizes: making one residue 7% smaller cut one cycle's a hundredfold, and giving fragments that differ only in H their own sizes, in place of one, moved some onsets by over 200 K, in several functionals alike. The model also assumes that H crowds only H, that bare metal atoms crowd only each other, that a co-reactant's own O, N, halogen, Si, B, Al or Zn species crowd only each other (but for O beside a halide or oxide precursor), and that all the rest crowd each other. In DFT's layers those groups do crowd each other. The assumption stands in for a real layer's defects and for reactions on top of it, so the groups' amounts can add up to more than a real face holds. One further run has a single group. Where a layer was calculated in two cells, and its lone fragment binds more strongly in the wider one than in the narrower, that gain is left out, as is any smaller repulsion. Once off its Al, the alane's amine is crowded with the precursor's residues, on its own layer's curve, but is raised by at most its binding."}, "checks_against_measurements": ["This model missed our pass mark against published processes (70% of each outcome right, and temperatures within 50 K, better than guessing their median and 75% in order). So did an earlier version, whose cases guided its changes. It ran at its own doses, on flat faces, and is fitted to no case, but wasn't built blind to any. Growth counted, self-limited or not, at any temperature that the paper tried, unless one foreign solid stayed favoured. The figures are rev-vdW-DF2's. Its new cases are too few for a pass. Of 6 processes that grew the metal, it grew it in 3, but all of those are just old cases with one more dose. In 6 that grew an oxide or a nitride, it grew no metal, but nothing else either. For 7 precursors, its temperatures of decomposition were a mean 219 K from the published ones (42% of the absolute temperature; +162 K with its sign), or 120 K (23%; +40 K) if their carbon can become graphite, against 85 K for guessing their median. Many of the published ones are only upper bounds, and one is disputed. On the old cases, which are no test of the changes, it grew the metal in 19 of the 24 that did (RPBE in 4, and rev-vdW-DF2 in 2 if every adsorbate crowds every other), and wrongly in 3 of the 11 that didn't. It was off by 78 K (16%; +58 K) in 18 lowest reported temperatures of growth, against 47 K for guessing, and by 267 K (50%; +255 K) in 8 of decomposition, or 126 K (24%; +37 K) with graphite, against 86 K. Temperatures outside 50 to 650 °C count as those ends, and without graphite 9 of the 15 precursors didn't decompose below 650 °C. Most of the processes that grew the metal burn the ligands of Ru, Rh or Ir, and none confirms the model's growth from a chloride, or of a silicide or an aluminide.", "Against the tabulated enthalpies of 26 whole reactions of 12 precursors (halides, carbonyls and RuO₄), for each molecule of precursor, the mean absolute error was 1.57 eV (47% of the mean size) in rev-vdW-DF2, 1.59 (47%) in r²SCAN+rVV10, 1.94 (57%) in optB88-vdW and 1.76 (52%) in RPBE. Every one was too far uphill in every method, so the methods' spread doesn't show this error. VASP repeated three of them in all but RPBE, and was a further 0.05 to 0.36 eV uphill (2% to 13% of the error). In rev-vdW-DF2, 93 differences between them of over 0.3 eV (5.1 on average) were 15% off, and 95% had the right sign. So rev-vdW-DF2 missed our pass mark (0.5 eV and 15%). For 3 that burn two precursors' ligands, the mean absolute error was 5.53 eV (8.9% of the mean size) in rev-vdW-DF2, 4.46 (7.1%) in r²SCAN+rVV10, 5.67 (9.1%) in optB88-vdW and 4.88 (7.8%) in RPBE. So rev-vdW-DF2 missed our pass mark (the same).", "Against 15 barriers of small molecules on Ru, Rh, Ir and NiAl, derived from measurements (three are those of functionals that match molecular beams, one of them RPBE), the mean absolute error was 0.41 eV (46% of the mean size) in rev-vdW-DF2, 0.50 (55%) in r²SCAN+rVV10, 0.35 (39%) in optB88-vdW and 0.16 (18%) in RPBE. On average rev-vdW-DF2 put the 7 from the gas 0.56 eV (77%) too low, the 5 splittings on the surface 0.29 eV (31%) too low and the 3 recombinations 0.28 eV (22%) too high. In rev-vdW-DF2, 29 differences between them of over 0.2 eV (0.87 on average) were 58% off, and 86% had the right sign. So rev-vdW-DF2 missed our pass mark (0.2 eV and 25%, with differences under 50% off and 85% right in sign). RPBE met it. Trends between faces are barely tested. No measured case had a halogen, a precursor or a large ligand, or was on Mo or a silicide.", "Against 9 binding energies of H, O and small molecules on Ru, Rh and Ir, derived from measurements, the mean absolute error was 0.33 eV (29% of the mean size) in rev-vdW-DF2, 0.49 (43%) in r²SCAN+rVV10, 0.33 (29%) in optB88-vdW and 0.29 (25%) in RPBE. In rev-vdW-DF2, all of them were too strong. RPBE's error is mostly that of NH₃ and two alkanes, which it binds too weakly or not at all. In rev-vdW-DF2, 7 differences between them of over 0.2 eV (0.61 on average) were 25% off, and 100% had the right sign. So rev-vdW-DF2 missed our pass mark (0.2 eV and 25%, with differences under 50% off and 85% right in sign). Trends between faces are barely tested. No measured case had a halogen, a precursor or a large ligand, or was on Mo or a compound."], "this_network": {"fragments": 84, "steps": {"with a saddle": 115, "with an estimated top": 1}, "layers": 15}, "how_steps_are_given": "Each functional's list is the reaction energy and the barrier (electronic, in eV), and log10 of the rate constant per second at 200, 300 and 400 °C. All are for the bare face, and count from reactants that lie apart, so crowding changes them. A rate is the constant times each reactant's coverage, and a landing's is for one site at its dose's pressure. The bonds and the prefactor are rev-vdW-DF2's, and the prefactor goes with the electronic barrier at 300 °C. The lists of fastest steps rank only scissions, chosen transfers and desorption, and not additions or most other reverse steps, which may be faster.", "cycle": {"simulation": "rev-vdW-DF2's at 300 °C", "outcome": "the cycles deposit an excess of the co-reactant's metal, off the film's composition, with solid AlN favoured; the co-reactant by itself, from the clean face, goes on depositing its own metal", "its last cycle's balance for each Co atom, to two figures, without traces but with side reactions, which an endless supply of gas can make huge": "Co(iPr-dad)2(g) + 1.3e+07 AlH3(N(CH3)3)(g) → 0.024 Co2Al5(s) + 0.48 Co2Al9(s) + 1.3e+07 Al(s) + 1.3e+07 N(CH3)3(g) + 2.1 CH3CHCH2(g) + 34 C2H4(g) + 37 HCN(g) + 2e+07 H2(g) + 4.2 CH4(g)", "route": "One closed route along that cycle's net flows, for one unit of Co2Al9. Others run beside it, so its net reaction needn't be the balance.", "net": {"reaction": "2 Co(iPr-dad)2(g) + 9 AlH3(N(CH3)3)(g) → Co2Al9(s) + 9 N(CH3)3(g) + 12 C2H4(g) + 8 HCN(g) + 35/2 H2(g)", "electronic energy, and free energy at 200, 300 and 400 °C with each gas at 1 bar, in eV": {"rev-vdW-DF2": [18.38, -8.82, -13.84, -18.86], "r²SCAN+rVV10": [21.54, -5.66, -10.67, -15.7], "optB88-vdW": [19.47, -7.72, -12.74, -17.76], "RPBE": [10.2, -17.0, -22.02, -27.04]}, "agreement": "The functionals agree on the sign at 300 °C, where they differ by up to 11.35 eV, or 77% of its mean size.", "by_other_methods": {"about": "Enthalpy at 298 K, partly from measurement. The gases and the solid's free atoms are in each method, in Gaussians, with rev-vdW-DF2's vibrations. The atoms condense by their elements' measured enthalpies of sublimation (CRC Handbook, 2000), and a compound forms from its elements in rev-vdW-DF2. It has no spin–orbit coupling, whose lowering of a heavy atom would put deposition further downhill. No rate or simulation uses it. Against the tabulated enthalpies of 12 reductions of gaseous halides and oxides by H₂, the mean absolute error was 0.46 eV (20% of the mean size) in ωB97M-V, 0.55 (23%) in ωB97M(2) and 0.35 (15%) in CCSD(T). So ωB97M-V missed our pass mark (0.5 eV and 15%). On the 26 reactions by which the slabs' methods were checked, the mean absolute error was 0.72 eV (21% of the mean size) in ωB97M-V, 0.85 (25%) in ωB97M(2) and 0.32 (9.4%) in CCSD(T). On the 3 that burn ligands, the mean absolute error was 1.68 eV (2.7% of the mean size) in ωB97M-V, 1.68 (2.7%) in ωB97M(2) and 0.32 (2.1%) in CCSD(T) (on the 1 that gave a value). No scored case had Rh or Ir. The double hybrid ωB97M(2) can break down on Ni and Co complexes: it gives 4.0 eV for Ni(CO)4 → Ni + 4 CO, over twice CCSD(T)'s 1.9. No scored case had Co.", "enthalpy_at_25_°C_eV": {"ωB97M-V": 16.12, "ωB97M(2)": 16.31}}}, "doses": [{"dose": "Co(iPr-dad)2", "sum": "2 Co(iPr-dad)2(g) + 38 Al* → Co2Al9(s) + 29 AlH* + 8 CCC* + 35/2 H2(g) + 8 CN*", "steps": [{"step": "Co(iPr-dad)2(g) → Co(iPr-dad)2*", "times": "2", "rev-vdW-DF2": [-2.33, 0.0, 3.6, 3.6, 3.6], "r²SCAN+rVV10": [-2.47, 0.0, 3.6, 3.6, 3.6], "optB88-vdW": [-2.32, 0.0, 3.6, 3.6, 3.6], "RPBE": [1.42, 1.42, -21.8, -19.1, -17.1]}, {"step": "Co(iPr-dad)2* → Co(CH3CH(CH3)NCHCHNC(CH3)CH3)(iPr-dad)* + H*", "times": "2", "rev-vdW-DF2": [-1.91, 0.41, 10.1, 10.6, 11.0], "r²SCAN+rVV10": [-1.88, 0.56, 8.5, 9.3, 9.9], "optB88-vdW": [-1.72, 0.46, 9.5, 10.2, 10.6], "RPBE": [-1.75, 0.22, 12.1, 12.3, 12.5], "bonds_at_the_saddle": "C–H 1.57 Å", "log10_prefactor": 14.2}, {"step": "Co(CH3CH(CH3)NCHCHNC(CH3)CH3)(iPr-dad)* → Co(iPr-dad)* + CH3CH(CH3)NCHCHNC(CH3)CH3*", "times": "2", "rev-vdW-DF2": [-0.4, 1.08, 1.9, 3.9, 5.3], "r²SCAN+rVV10": [2.1, 4.1, 5.4], "optB88-vdW": [-0.24, 0.96, 3.2, 4.9, 6.2], "RPBE": [-0.65, 0.57, 7.3, 8.3, 9.1], "bonds_at_the_saddle": "Co–N 2.74 Å", "log10_prefactor": 13.4}, {"step": "Co(iPr-dad)* → Co(CH3CH(CH3)NCHCHNC(CH3)CH3)* + H*", "times": "2", "rev-vdW-DF2": [-0.33, 0.12, 12.5, 12.6, 12.6], "r²SCAN+rVV10": [-0.38, 0.09, 12.7, 12.8, 12.8], "optB88-vdW": [-0.3, 0.15, 12.2, 12.3, 12.4], "RPBE": [-0.41, 0.2, 11.6, 11.8, 12.0], "bonds_at_the_saddle": "C–H 1.57 Å", "log10_prefactor": 13.6}, {"step": "Co(CH3CH(CH3)NCHCHNC(CH3)CH3)* → Co* + CH3CH(CH3)NCHCHNC(CH3)CH3*", "times": "2", "rev-vdW-DF2": [-0.3, 1.08, 1.7, 3.6, 5.0], "r²SCAN+rVV10": [-0.03, -0.5, 1.8, 3.4], "optB88-vdW": [-0.23, 1.02, 2.2, 4.1, 5.4], "RPBE": [-0.1, 1.16, 0.7, 2.8, 4.3], "bonds_at_the_saddle": "Co–N 2.67 Å", "log10_prefactor": 13.1}, {"step": "CH3CH(CH3)NCHCHNC(CH3)CH3* → CH3CH(CH3)NCHCHNC(CH2)CH3* + H*", "times": "4", "rev-vdW-DF2": [-0.7, 0.77, 7.0, 8.2, 9.0], "r²SCAN+rVV10": [-0.87, 0.71, 7.7, 8.8, 9.5], "optB88-vdW": [-0.6, 0.78, 7.0, 8.2, 9.0], "RPBE": [-0.46, 0.8, 6.7, 7.9, 8.8], "bonds_at_the_saddle": "C–H 1.53 Å", "log10_prefactor": 15.0}, {"step": "CH3CH(CH3)NCHCHNC(CH2)CH3* → CH3CH(CH3)NCHCHNC(CH)CH3* + H*", "times": "4", "rev-vdW-DF2": [-0.27, 0.25, 11.5, 11.9, 12.1], "r²SCAN+rVV10": [-0.28, 0.25, 11.6, 11.9, 12.1], "optB88-vdW": [-0.26, 0.28, 11.3, 11.7, 11.9], "RPBE": [-0.26, 0.28, 11.2, 11.6, 11.9], "bonds_at_the_saddle": "C–H 1.67 Å", "log10_prefactor": 14.1}, {"step": "CH3CH(CH3)NCHCHNC(CH)CH3* → CH3CH(CH3)NCCHNC(CH)CH3* + H*", "times": "4", "rev-vdW-DF2": [-0.47, 0.8, 5.8, 7.1, 8.0], "r²SCAN+rVV10": [-0.56, 0.73, 6.5, 7.7, 8.6], "optB88-vdW": [-0.42, 0.81, 5.7, 7.0, 8.0], "RPBE": [-0.47, 0.73, 6.5, 7.7, 8.5], "bonds_at_the_saddle": "C–H 1.46 Å", "log10_prefactor": 14.1}, {"step": "CH3CH(CH3)NCCHNC(CH)CH3* → CH3CH(CH3)NCCHNC(C)CH3* + H*", "times": "4", "rev-vdW-DF2": [-0.05, 0.73, 6.8, 7.9, 8.8], "r²SCAN+rVV10": [-0.08, 0.77, 6.4, 7.6, 8.5], "optB88-vdW": [0.01, 0.76, 6.5, 7.7, 8.5], "RPBE": [0.0, 0.85, 5.5, 6.8, 7.8], "bonds_at_the_saddle": "C–H 1.54 Å", "log10_prefactor": 14.3}, {"step": "CH3CH(CH3)NCCHNC(C)CH3* → CH3CH(CH3)NCCHN* + CH3CC*", "times": "4", "rev-vdW-DF2": [0.05, 0.82, 5.1, 6.6, 7.6], "r²SCAN+rVV10": [-0.24, 0.73, 6.2, 7.5, 8.4], "optB88-vdW": [0.03, 0.85, 4.9, 6.4, 7.5], "RPBE": [-0.12, 0.91, 4.2, 5.9, 7.0], "bonds_at_the_saddle": "C–N 1.79 Å", "log10_prefactor": 13.9}, {"step": "CH3CH(CH3)NCCHN* → CH3C(CH3)NCCHN* + H*", "times": "4", "rev-vdW-DF2": [-0.55, 0.79, 6.1, 7.3, 8.1], "r²SCAN+rVV10": [-0.52, 0.88, 5.2, 6.5, 7.5], "optB88-vdW": [-0.48, 0.81, 5.9, 7.1, 7.9], "RPBE": [-0.5, 1.0, 3.9, 5.5, 6.6], "bonds_at_the_saddle": "C–H 1.45 Å", "log10_prefactor": 14.2}, {"step": "CH3C(CH3)NCCHN* → CH3C(CH2)NCCHN* + H*", "times": "4", "rev-vdW-DF2": [-0.21, 0.87, 5.1, 6.5, 7.4], "r²SCAN+rVV10": [-0.38, 0.82, 5.6, 6.9, 7.7], "optB88-vdW": [-0.04, 0.94, 4.3, 5.8, 6.8], "RPBE": [0.36, 1.17, 1.9, 3.8, 5.1], "bonds_at_the_saddle": "C–H 1.52 Å", "log10_prefactor": 14.1}, {"step": "CH3C(CH2)NCCHN* → CH3C(CH)NCCHN* + H*", "times": "4", "rev-vdW-DF2": [-0.33, 0.25, 11.6, 12.0, 12.2], "r²SCAN+rVV10": [-0.44, 0.24, 11.7, 12.0, 12.2], "optB88-vdW": [-0.32, 0.28, 11.3, 11.7, 12.0], "RPBE": [-0.43, 0.27, 11.3, 11.7, 12.0], "bonds_at_the_saddle": "C–H 1.67 Å", "log10_prefactor": 14.1}, {"step": "CH3C(CH)NCCHN* → CH3C(C)NCCHN* + H*", "times": "4", "rev-vdW-DF2": [-0.3, 0.32, 11.8, 12.3, 12.6], "r²SCAN+rVV10": [-0.19, 10.4, 11.1, 11.6], "optB88-vdW": [-0.28, 0.36, 11.4, 11.9, 12.3], "RPBE": [-0.43, 0.2, 13.0, 13.1, 13.1], "bonds_at_the_saddle": "C–H 1.57 Å", "log10_prefactor": 15.1}, {"step": "CH3C(C)NCCHN* → CH3C(C)NC* + HCN*", "times": "4", "rev-vdW-DF2": [-0.44, 0.8, 3.0, 4.6], "r²SCAN+rVV10": [-0.6, 0.8, 3.1, 4.7], "optB88-vdW": [-0.35, 1.38, -0.2, 2.2, 3.9], "RPBE": [-0.53, 1.17, 2.0, 4.1, 5.5], "bonds_at_the_saddle": "C–C 1.81 Å", "log10_prefactor": 14.3}, {"step": "CH3C(C)NC* → CH3CC* + CN*", "times": "4", "rev-vdW-DF2": [-0.17, 0.79, 4.5, 5.9, 7.0], "r²SCAN+rVV10": [-0.48, 0.59, 6.5, 7.6, 8.4], "optB88-vdW": [-0.21, 0.75, 4.9, 6.3, 7.2], "RPBE": [-0.03, 0.92, 3.1, 4.8, 6.0], "bonds_at_the_saddle": "N–C 1.89 Å", "log10_prefactor": 12.8}, {"step": "CH3CC* → CH2CC* + H*", "times": "8", "rev-vdW-DF2": [0.12, 0.99, 3.4, 4.9, 6.0], "r²SCAN+rVV10": [0.1, 1.0, 3.2, 4.8, 5.9], "optB88-vdW": [0.16, 1.05, 2.7, 4.4, 5.5], "RPBE": [0.19, 1.15, 1.6, 3.5, 4.8], "bonds_at_the_saddle": "C–H 1.59 Å", "log10_prefactor": 13.6}, {"step": "CH2CC* → CHCC* + H*", "times": "8", "rev-vdW-DF2": [0.03, 0.83, 4.7, 6.0, 6.9], "r²SCAN+rVV10": [-0.09, 0.77, 5.3, 6.5, 7.3], "optB88-vdW": [0.1, 0.95, 3.4, 4.9, 6.0], "RPBE": [0.39, 1.12, 1.5, 3.3, 4.6], "bonds_at_the_saddle": "C–H 1.62 Å", "log10_prefactor": 13.2}, {"step": "CHCC* → CCC* + H*", "times": "8", "rev-vdW-DF2": [-0.13, 0.68, 7.2, 8.2, 9.0], "r²SCAN+rVV10": [-0.19, 0.71, 6.8, 7.9, 8.7], "optB88-vdW": [-0.05, 0.75, 6.4, 7.6, 8.5], "RPBE": [-0.15, 0.69, 7.1, 8.1, 8.9], "bonds_at_the_saddle": "C–H 1.68 Å", "log10_prefactor": 14.2}, {"step": "HCN* → CN* + H*", "times": "4", "rev-vdW-DF2": [-0.03, 0.97, 4.6, 6.3, 7.4], "r²SCAN+rVV10": [-0.03, 1.04, 3.9, 5.7, 6.9], "optB88-vdW": [-0.02, 1.01, 4.2, 5.9, 7.1], "RPBE": [-0.11, 0.88, 5.6, 7.0, 8.1], "bonds_at_the_saddle": "C–H 1.41 Å", "log10_prefactor": 14.8}, {"step": "Al* + H* → AlH*", "times": "29", "rev-vdW-DF2": [0.25, 0.4, 9.3, 10.0, 10.6], "r²SCAN+rVV10": [0.26, 0.43, 9.0, 9.8, 10.4], "optB88-vdW": [0.16, 0.39, 9.4, 10.1, 10.6], "RPBE": [0.08, 0.38, 9.5, 10.2, 10.7], "bonds_at_the_saddle": "Al–H 2.10 Å", "log10_prefactor": 13.6}, {"step": "2 H* → H2*, with no saddle by assumption", "times": "35/2", "note": "Many starts of H2* fell apart as they relaxed on the learned potential PET-MAD, so the simulation lets it split and rejoin with no saddle, beside any path that has one. DFT didn't test that.", "reaction_energy_eV": {"rev-vdW-DF2": 1.43, "r²SCAN+rVV10": 1.67, "optB88-vdW": 1.3, "RPBE": 1.2}}, {"step": "H2* → H2(g)", "times": "35/2", "rev-vdW-DF2": [0.04, 0.04, 11.6, 11.5, 11.4], "r²SCAN+rVV10": [0.04, 0.04, 11.7, 11.6, 11.5], "optB88-vdW": [0.05, 0.05, 11.5, 11.4, 11.3], "RPBE": [0.0, 0.0, 12.1, 11.9, 11.8], "log10_prefactor": 11.9}, {"step": "Co* → Co(s)", "times": "2", "note": "r²SCAN+rVV10's energy is left out, since the adatom's borrowed change with spin wouldn't cancel against the solid's own. That functional's simulation still uses it.", "reaction_energy_eV": {"rev-vdW-DF2": -0.96, "optB88-vdW": -0.91, "RPBE": -0.7}}, {"step": "2/9 Co(s) + Al* → 1/9 Co2Al9(s)", "times": "9", "reaction_energy_eV": {"rev-vdW-DF2": 0.15, "r²SCAN+rVV10": 0.2, "optB88-vdW": 0.17, "RPBE": -0.04}}]}, {"dose": "AlH3(N(CH3)3)", "sum": "9 AlH3(N(CH3)3)(g) + 29 AlH* + 8 CCC* + 8 CN* → 38 Al* + 9 N(CH3)3(g) + 12 C2H4(g) + 8 HCN(g)", "steps": [{"step": "AlH3(N(CH3)3)(g) → AlH3(N(CH3)3)*", "times": "9", "rev-vdW-DF2": [-3.44, 0.0, 4.9, 4.9, 4.9], "r²SCAN+rVV10": [-3.92, 0.0, 4.9, 4.9, 4.9], "optB88-vdW": [-3.29, 0.0, 4.9, 4.9, 4.9], "RPBE": [-2.48, 0.0, 4.9, 4.9, 4.9]}, {"step": "AlH3(N(CH3)3)* → AlH3* + N(CH3)3*", "times": "9", "rev-vdW-DF2": [0.28, 0.77, 6.4, 7.8, 8.7], "r²SCAN+rVV10": [0.37, 0.88, 5.3, 6.9, 7.9], "optB88-vdW": [0.28, 0.76, 6.5, 7.9, 8.8], "RPBE": [0.38, 0.59, 8.3, 9.4, 10.1], "bonds_at_the_saddle": "Al–N 3.66 Å", "log10_prefactor": 14.6}, {"step": "N(CH3)3* → N(CH3)3(g)", "times": "9", "rev-vdW-DF2": [0.93, 0.93, 7.6, 9.1, 10.2], "r²SCAN+rVV10": [0.97, 0.97, 7.2, 8.8, 9.9], "optB88-vdW": [1.02, 1.02, 6.7, 8.4, 9.5], "RPBE": [0.07, 0.07, 13.0, 13.1, 13.1], "log10_prefactor": 17.3}, {"step": "AlH3* → AlH2* + H*", "times": "9", "rev-vdW-DF2": [-0.16, 0.01, 13.0, 13.1, 13.1], "r²SCAN+rVV10": [-0.15, 0.02, 13.0, 13.1, 13.1], "optB88-vdW": [-0.16, 0.02, 13.0, 13.1, 13.1], "RPBE": [-0.16, 0.01, 13.0, 13.1, 13.1], "bonds_at_the_saddle": "Al–H 2.23 Å", "log10_prefactor": 13.2}, {"step": "AlH2* → AlH* + H*", "times": "9", "rev-vdW-DF2": [-0.11, 0.03, 13.0, 13.1, 13.1], "r²SCAN+rVV10": [-0.08, 0.04, 13.0, 13.1, 13.1], "optB88-vdW": [-0.09, 0.04, 13.0, 13.1, 13.1], "RPBE": [-0.09, 0.04, 13.0, 13.1, 13.1], "bonds_at_the_saddle": "Al–H 2.32 Å", "log10_prefactor": 13.3}, {"step": "AlH* → Al* + H*", "times": "38", "rev-vdW-DF2": [-0.25, 0.16, 11.8, 12.1, 12.3], "r²SCAN+rVV10": [-0.26, 0.16, 11.8, 12.0, 12.2], "optB88-vdW": [-0.16, 0.23, 11.1, 11.4, 11.7], "RPBE": [-0.08, 0.3, 10.3, 10.8, 11.2], "bonds_at_the_saddle": "Al–H 2.10 Å", "log10_prefactor": 13.5}, {"step": "CCC* + H* → CHCC*", "times": "8", "rev-vdW-DF2": [0.13, 0.81, 4.2, 5.8, 6.8], "r²SCAN+rVV10": [0.19, 0.9, 3.3, 5.0, 6.2], "optB88-vdW": [0.05, 0.8, 4.3, 5.9, 6.9], "RPBE": [0.15, 0.84, 4.0, 5.5, 6.6], "bonds_at_the_saddle": "C–H 1.68 Å", "log10_prefactor": 12.9}, {"step": "CHCC* → C2* + CH*", "times": "8", "rev-vdW-DF2": [-0.06, 0.77, 4.9, 6.3, 7.3], "r²SCAN+rVV10": [-0.04, 0.78, 4.9, 6.3, 7.2], "optB88-vdW": [-0.09, 0.81, 4.5, 6.0, 7.0], "RPBE": [-0.08, 0.68, 5.9, 7.2, 8.0], "bonds_at_the_saddle": "C–C 1.98 Å", "log10_prefactor": 13.1}, {"step": "C2* → 2 C*", "times": "8", "rev-vdW-DF2": [-0.5, 1.18, 0.6, 2.8, 4.3], "r²SCAN+rVV10": [-0.77, 1.17, 0.7, 2.9, 4.3], "optB88-vdW": [-0.38, -0.5, 1.8, 3.5], "RPBE": [-0.2, 1.53, -3.1, -0.4, 1.6], "bonds_at_the_saddle": "C–C 2.00 Å", "log10_prefactor": 13.1}, {"step": "CN* + H* → HCN*", "times": "8", "rev-vdW-DF2": [0.03, 1.0, 2.5, 4.3, 5.7], "r²SCAN+rVV10": [0.03, 1.07, 1.7, 3.7, 5.1], "optB88-vdW": [0.02, 1.03, 2.2, 4.1, 5.4], "RPBE": [0.11, 0.99, 2.5, 4.4, 5.7], "bonds_at_the_saddle": "C–H 1.41 Å", "log10_prefactor": 13.1}, {"step": "HCN* → HCN(g)", "times": "8", "rev-vdW-DF2": [2.29, 2.29, -6.8, -2.6, 0.3], "r²SCAN+rVV10": [2.67, 2.67, -10.8, -5.9, -2.5], "optB88-vdW": [2.17, 2.17, -5.5, -1.6, 1.2], "RPBE": [1.47, 1.47, 1.9, 4.6, 6.4], "log10_prefactor": 17.5}, {"step": "2 CH* → C2H2*", "times": "12", "rev-vdW-DF2": [-0.31, 1.3, -1.4, 1.1, 2.8], "r²SCAN+rVV10": [-0.37, 1.34, -1.8, 0.7, 2.5], "optB88-vdW": [-0.34, 1.24, -0.7, 1.6, 3.3], "RPBE": [-0.26, -2.1, 0.5, 2.3], "bonds_at_the_saddle": "C–C 2.11 Å", "log10_prefactor": 12.5}, {"step": "C2H2* → CHC* + H*", "times": "12", "rev-vdW-DF2": [0.25, 1.17, 2.9, 4.8, 6.2], "r²SCAN+rVV10": [0.3, 1.26, 1.9, 4.0, 5.5], "optB88-vdW": [0.25, 1.21, 2.4, 4.5, 5.9], "RPBE": [0.32, 1.18, 2.8, 4.7, 6.2], "bonds_at_the_saddle": "C–H 1.58 Å", "log10_prefactor": 15.1}, {"step": "CHC* + H* → CH2C*", "times": "12", "rev-vdW-DF2": [0.02, 0.92, 3.8, 5.5, 6.7], "r²SCAN+rVV10": [0.06, 0.96, 3.3, 5.1, 6.4], "optB88-vdW": [0.0, 0.95, 3.4, 5.2, 6.5], "RPBE": [-0.16, 0.81, 4.9, 6.4, 7.5], "bonds_at_the_saddle": "C–H 1.48 Å", "log10_prefactor": 13.6}, {"step": "CH2C* + H* → CH2CH*", "times": "12", "rev-vdW-DF2": [0.51, 0.88, 3.4, 5.1, 6.2], "r²SCAN+rVV10": [0.62, 1.01, 2.1, 4.0, 5.3], "optB88-vdW": [0.47, 0.86, 3.6, 5.2, 6.4], "RPBE": [0.46, 0.91, 3.1, 4.8, 6.0], "bonds_at_the_saddle": "C–H 1.58 Å", "log10_prefactor": 12.8}, {"step": "CH2CH* + H* → C2H4*", "times": "12", "rev-vdW-DF2": [0.2, 0.5, 7.4, 8.4, 9.1], "r²SCAN+rVV10": [0.22, 0.52, 7.3, 8.3, 9.0], "optB88-vdW": [0.18, 0.52, 7.3, 8.3, 9.0], "RPBE": [0.16, 0.51, 7.4, 8.3, 9.0], "bonds_at_the_saddle": "C–H 1.70 Å", "log10_prefactor": 12.8}, {"step": "C2H4* → C2H4(g)", "times": "12", "rev-vdW-DF2": [1.4, 1.4, 2.4, 5.0, 6.7], "r²SCAN+rVV10": [1.69, 1.69, -0.7, 2.4, 4.5], "optB88-vdW": [1.25, 1.25, 4.0, 6.3, 7.8], "RPBE": [0.61, 0.61, 10.8, 11.9, 12.6], "log10_prefactor": 17.2}, {"step": "C* + H* → CH*", "times": "16", "rev-vdW-DF2": [0.14, 1.04, 2.1, 4.0, 5.4], "r²SCAN+rVV10": [0.25, 1.1, 1.4, 3.5, 4.9], "optB88-vdW": [0.1, 1.05, 2.0, 3.9, 5.3], "RPBE": [-0.11, 1.03, 2.2, 4.1, 5.5], "bonds_at_the_saddle": "C–H 1.53 Å", "log10_prefactor": 13.2}]}]}, "competing_reactions": {"fastest_steps_of_each_reactant_and_ligand": {"Co(iPr-dad)2*": [{"step": "Co(iPr-dad)2* → Co(CH3CH(CH3)NCHCHNC(CH3)CH3)(iPr-dad)* + H*", "values": "as above"}, {"step": "Co(iPr-dad)2* → Co(iPr-dad)* + iPr-dad*", "note": "Its top is the highest of several saddles.", "rev-vdW-DF2": [-2.15, 0.95, 5.3, 6.9, 8.1], "r²SCAN+rVV10": [-2.1, 0.7, 3.2, 4.9], "optB88-vdW": [-1.92, 0.84, 6.4, 7.8, 8.9], "RPBE": [-2.43, 0.0, 13.0, 13.1, 13.1], "bonds_at_the_saddle": "Co–N 2.71 Å", "log10_prefactor": 15.3}, {"step": "Co(iPr-dad)2* → Co(iPr-dad)2(g)", "rev-vdW-DF2": [2.33, 2.33, -1.5, 2.8, 5.8], "r²SCAN+rVV10": [2.47, 2.47, -3.0, 1.5, 4.7], "optB88-vdW": [2.32, 2.32, -1.3, 2.9, 5.9], "RPBE": [-1.42, 0.0, 13.0, 13.1, 13.1], "log10_prefactor": 23.3}], "AlH3(N(CH3)3)*": [{"step": "AlH3(N(CH3)3)* → AlH2(N(CH3)3)* + H*", "rev-vdW-DF2": [-0.15, 0.04, 13.0, 13.1, 13.1], "r²SCAN+rVV10": [-0.28, 0.05, 12.9, 13.0, 13.0], "optB88-vdW": [-0.03, 0.05, 12.9, 12.9, 13.0], "RPBE": [-0.1, 0.04, 13.0, 13.1, 13.1], "bonds_at_the_saddle": "Al–H 2.31 Å", "log10_prefactor": 13.4}, {"step": "AlH3(N(CH3)3)* → AlH3* + N(CH3)3*", "values": "as above"}, {"step": "AlH3(N(CH3)3)* → AlH3(N(CH3)3)(g)", "rev-vdW-DF2": [3.44, 3.44, -18.8, -12.6, -8.3], "r²SCAN+rVV10": [3.92, 3.92, -24.0, -16.8, -11.9], "optB88-vdW": [3.29, 3.29, -17.3, -11.3, -7.2], "RPBE": [2.48, 2.48, -8.6, -4.1, -1.1], "log10_prefactor": 17.6}], "iPr-dad*": [{"step": "iPr-dad* → 2 CH3CH(CH3)NCH*", "rev-vdW-DF2": [-0.56, 0.33, 9.9, 10.5, 10.9], "r²SCAN+rVV10": [-0.73, 0.28, 10.5, 11.0, 11.4], "optB88-vdW": [-0.53, 0.36, 9.6, 10.2, 10.7], "RPBE": [-0.71, 0.34, 9.8, 10.4, 10.9], "bonds_at_the_saddle": "C–C 1.79 Å", "log10_prefactor": 13.4}, {"step": "iPr-dad* → CH3CH(CH3)NCHCHNC(CH3)CH3* + H*", "rev-vdW-DF2": [-0.17, 0.62, 7.2, 8.1, 8.8], "r²SCAN+rVV10": [-0.23, 0.59, 7.5, 8.4, 9.0], "optB88-vdW": [-0.04, 0.75, 5.8, 7.0, 7.9], "RPBE": [0.03, 0.81, 5.2, 6.5, 7.4], "bonds_at_the_saddle": "C–H 1.42 Å", "log10_prefactor": 13.6}, {"step": "iPr-dad* → iPr-dad(g)", "rev-vdW-DF2": [3.23, 3.23, -14.1, -8.1, -4.0], "r²SCAN+rVV10": [3.58, 3.58, -17.8, -11.2, -6.6], "optB88-vdW": [3.19, 3.19, -13.6, -7.8, -3.7], "RPBE": [0.92, 0.92, 10.6, 12.2, 13.1], "log10_prefactor": 20.3}], "N(CH3)3*": [{"step": "N(CH3)3* → N(CH3)3(g)", "values": "as above"}, {"step": "N(CH3)3* → CH3N(CH2)CH3* + H*", "rev-vdW-DF2": [-0.44, 0.56, 7.8, 8.6, 9.2], "r²SCAN+rVV10": [-0.64, 0.46, 8.9, 9.5, 10.0], "optB88-vdW": [-0.25, 0.69, 6.5, 7.5, 8.2], "RPBE": [-0.1, 0.8, 5.2, 6.5, 7.4], "bonds_at_the_saddle": "C–H 1.44 Å", "log10_prefactor": 13.5}]}, "the_precursor_alone": {"about": "One dose and purge of the precursor on the clean face at 400 °C, in rev-vdW-DF2's simulation.", "gases_given_off_less_taken_up_per_nm2": {"H2(g)": 12, "HCN(g)": 1.4, "Co(iPr-dad)2(g)": -0.78}, "left_on_each_nm2": {"CCC*": 3.0, "CN*": 1.7, "Co*": 0.24, "C*": 0.11, "C2*": 0.071}, "one_of_its_routes": "Co(iPr-dad)2(g) → Co(s) + 2 HCN(g) + 4 CCC* + 15 H2(g) + 2 CN*", "steps": [{"step": "Co(iPr-dad)2(g) → Co(iPr-dad)2*", "values": "as above"}, {"step": "Co(iPr-dad)2* → Co(CH3CH(CH3)NCHCHNC(CH3)CH3)(iPr-dad)* + H*", "values": "as above"}, {"step": "Co(CH3CH(CH3)NCHCHNC(CH3)CH3)(iPr-dad)* → Co(iPr-dad)* + CH3CH(CH3)NCHCHNC(CH3)CH3*", "values": "as above"}, {"step": "Co(iPr-dad)* → Co(CH3CH(CH3)NCHCHNC(CH3)CH3)* + H*", "values": "as above"}, {"step": "Co(CH3CH(CH3)NCHCHNC(CH3)CH3)* → Co* + CH3CH(CH3)NCHCHNC(CH3)CH3*", "values": "as above"}, {"step": "CH3CH(CH3)NCHCHNC(CH3)CH3* → CH3CH(CH3)NCHCHNC(CH2)CH3* + H*", "times": "2", "values": "as above"}, {"step": "CH3CH(CH3)NCHCHNC(CH2)CH3* → CH3CH(CH3)NCHCHNC(CH)CH3* + H*", "times": "2", "values": "as above"}, {"step": "CH3CH(CH3)NCHCHNC(CH)CH3* → CH3CH(CH3)NCCHNC(CH)CH3* + H*", "times": "2", "values": "as above"}, {"step": "CH3CH(CH3)NCCHNC(CH)CH3* → CH3CH(CH3)NCCHNC(C)CH3* + H*", "times": "2", "values": "as above"}, {"step": "CH3CH(CH3)NCCHNC(C)CH3* → CH3CH(CH3)NCCHN* + CH3CC*", "times": "2", "values": "as above"}, {"step": "CH3CH(CH3)NCCHN* → CH3C(CH3)NCCHN* + H*", "times": "2", "values": "as above"}, {"step": "CH3C(CH3)NCCHN* → CH3C(CH2)NCCHN* + H*", "times": "2", "values": "as above"}, {"step": "CH3C(CH2)NCCHN* → CH3C(CH)NCCHN* + H*", "times": "2", "values": "as above"}, {"step": "CH3C(CH)NCCHN* → CH3C(C)NCCHN* + H*", "times": "2", "values": "as above"}, {"step": "CH3C(C)NCCHN* → CH3C(C)NC* + HCN*", "times": "2", "values": "as above"}, {"step": "CH3C(C)NC* → CH3CC* + CN*", "times": "2", "values": "as above"}, {"step": "CH3CC* → CH2CC* + H*", "times": "4", "values": "as above"}, {"step": "CH2CC* → CHCC* + H*", "times": "4", "values": "as above"}, {"step": "CHCC* → CCC* + H*", "times": "4", "values": "as above"}, {"step": "HCN* → HCN(g)", "times": "2", "values": "as above"}, {"step": "2 H* → H2*, with no saddle by assumption", "times": "15", "values": "as above"}, {"step": "H2* → H2(g)", "times": "15", "values": "as above"}, {"step": "Co* → Co(s)", "values": "as above"}]}, "by_thermodynamics": {"about": "Each reactant's most favourable overall reaction by itself or with the film, whatever its rate, among the calculated solids and this network's gases, by rev-vdW-DF2's free energy at 300 °C.", "Co(iPr-dad)2": {"reaction": "4 CoAl(s) + Co(iPr-dad)2(g) → 4 AlN(s) + 5 Co(s) + 8 C(s) + 8 CH4(g)", "electronic energy, and free energy at 200, 300 and 400 °C with each gas at 1 bar, in eV": {"rev-vdW-DF2": [-12.35, -17.13, -17.98, -18.8], "r²SCAN+rVV10": [-13.73, -18.5, -19.35, -20.18], "optB88-vdW": [-13.22, -18.0, -18.84, -19.67], "RPBE": [-11.36, -16.14, -16.98, -17.81]}, "agreement": "The functionals agree on the sign at 300 °C, where they differ by up to 2.37 eV, or 13% of its mean size."}, "AlH3(N(CH3)3)": {"reaction": "AlH3(N(CH3)3)(g) → AlN(s) + 3 CH4(g)", "electronic energy, and free energy at 200, 300 and 400 °C with each gas at 1 bar, in eV": {"rev-vdW-DF2": [-4.87, -5.97, -6.21, -6.44], "r²SCAN+rVV10": [-5.29, -6.39, -6.63, -6.86], "optB88-vdW": [-4.94, -6.04, -6.27, -6.5], "RPBE": [-4.98, -6.09, -6.32, -6.55]}, "agreement": "The functionals agree on the sign at 300 °C, where they differ by up to 0.42 eV, or 7% of its mean size."}}, "decomposition_in_the_gas": {"method": "Single points in Gaussian bases in our DFT code, on PBE0-D3(BJ) structures, for the single steps that a search with the learned potential OrbMol-v2 found likeliest. Saddles have transition-state theory's rates, and bonds that break without one a ceiling, from rejoining at every collision. The rates are for 10 Pa of the vapour in 100 Pa of N2, and are forward ones alone, so less is lost where the products rejoin. Surfaces, chains and routes of several steps aren't counted, and can be far faster. Against 5 measured rates of silanes' and aluminium alkyls' eliminations at high pressure, the rates were off by a mean factor of 18.1 in ωB97M-V, 19.8 in PBE0-D3(BJ) and 86.0 in r²SCAN-D4. As free-energy barriers, in ωB97M-V, 8 differences between them of over 0.2 eV (0.68 on average) were 29% off, and 100% had the right sign. So ωB97M-V missed our pass mark (tenfold, with differences under 50% off and 85% right in sign). No transition metal's rate was checked, nor the slowing at low pressure. These rates aren't in the simulation.", "Co(iPr-dad)2": {"fastest_at_400_°C": "Co(iPr-dad)2 → Co(CH3CH(CH3)NCHCHNCHCH3)(iPr-dad) + CH3", "doubts": ["The total lacks Co(iPr-dad)2 → Co(CH3CH(CH3)NCHCHNH)(iPr-dad) + CH3CHCH2, which has no rate but may be faster."], "log10 of a ceiling on the calculated channels' forward rate per second at 200, 300 and 400 °C": {"ωB97M-V": [-4.6, -0.4, 2.6], "PBE0-D3(BJ)": [-3.8, 0.3, 3.2], "r²SCAN-D4": [-2.3, 1.6, 4.3], "ωB97M(2)": [-4.8, -0.5, 2.5]}}, "AlH3(N(CH3)3)": {"fastest_at_400_°C": "AlH3(N(CH3)3) → AlH3 + N(CH3)3", "log10 of a ceiling on the calculated channels' forward rate per second at 200, 300 and 400 °C": {"ωB97M-V": [2.3, 4.2, 5.3], "PBE0-D3(BJ)": [2.3, 4.2, 5.3], "r²SCAN-D4": [2.0, 4.1, 5.2], "ωB97M(2)": [2.2, 4.2, 5.3], "CCSD(T)": [2.1, 4.1, 5.3]}}}}, "simulated_growth": {"about": "Simulated every 25 °C. Growth is the metal's atoms a nm² in the last cycle, and counts from 0.15. It's unlimited, as in chemical vapour deposition, if it's over 30 or if a dose of the precursor by itself still deposits over a quarter as much after 200 to 1,900 s of it, on the shared steps, which lack any traps or routes that this cycle's add. That deposit may then still be changing, by tenfold or more. What one reactant deposits otherwise is named at about that share, and etching is a net loss of the metal. Such rates assume an endless supply of gas. Self-limited growth needn't be saturated, since the cycle may clear the residues that stop a reactant by itself. A window is where growth is self-limited, the metal's share of the deposit is within 9 at.% of the film's, the precursor doesn't go on depositing with its residues, and no foreign solid is named. One is named only if it's favoured at the end of every dose (in unlimited growth, of the precursor's), among the elements and the incomplete set of compounds, nearly all binary, that were calculated. The face also has to hold over one atom a nm² of each of its foreign elements, even if only in whole ligands, so a solid may be favoured within a window too. Of several, the one that gains most for each of its atoms is named, though another may be more stable. All four functionals put every checked deposition from a halide, a carbonyl or RuO4 too far uphill, by about half of its enthalpy's mean size, so a lack of growth, or etching, may be false even where they agree.", "doubt": "The precursor's carbon has no sink in the model's main runs, so any that stays shuts the face, and limits the growth by assumption. A lack of deposition by the precursor alone, or a window's upper end, is therefore no sign that it's stable. In the other limit, if its carbon can also become graphite with no barrier, which may be too easy, the precursor alone first goes on depositing at 475 °C in rev-vdW-DF2. Only bare C atoms and chains become graphite, so any other fragments can jam the face, and delay that by over 100 K.", "rev-vdW-DF2": {"outcomes": {"50 to 275 °C": "the cycles deposit an excess of the co-reactant's metal, with solid AlN favoured; the co-reactant by itself, from the clean face, goes on depositing its own metal", "300 to 450 °C": "the cycles deposit an excess of the co-reactant's metal, off the film's composition, with solid AlN favoured; the co-reactant by itself, from the clean face, goes on depositing its own metal", "475 to 500 °C": "the cycles deposit an excess of the co-reactant's metal, off the film's composition, with solid C favoured; the co-reactant by itself, from the clean face, goes on depositing its own metal", "525 to 650 °C": "the cycles deposit an excess of the co-reactant's metal, with solid C favoured; the co-reactant by itself, from the clean face, goes on depositing its own metal"}, "°C": [100, 150, 200, 250, 300, 350, 400], "Co in a cycle": [0, 0, 0.0054, 0.14, 0.15, 0.17, 0.22], "Al in a cycle": [1100000, 8800000, 83000, 350000, 2000000, 9800000, 11000000], "Co from the precursor alone, with no sink for its carbon": [0, 0, 0, 0, 0, 0, 0], "Co from the precursor alone, if its residues can form solids, and its carbon graphite, with no barrier": [0, 0, 0, 0, 0, 0.011, 0.046], "atoms from AlH3(N(CH3)3) alone, in one dose after a long exposure of the clean face": [1100000, 8800000, 83000, 350000, 2000000, 9800000, 11000000], "C left in broken ligands by its first dose": [16, 15]}, "r²SCAN+rVV10": {"outcomes": {"50 to 275 °C": "the cycles deposit an excess of the co-reactant's metal, with solid AlN favoured; the co-reactant by itself, from the clean face, goes on depositing its own metal", "300 to 325 °C": "the cycles deposit an excess of the co-reactant's metal, with solid C favoured; the co-reactant by itself, from the clean face, goes on depositing its own metal", "350 to 375 °C": "the cycles deposit an excess of the co-reactant's metal, off the film's composition, with solid C favoured; the co-reactant by itself, from the clean face, goes on depositing its own metal", "400 to 650 °C": "the cycles deposit an excess of the co-reactant's metal, with solid C favoured; the co-reactant by itself, from the clean face, goes on depositing its own metal"}, "°C": [100, 150, 200, 250, 300, 350, 400], "Co in a cycle": [0, 0, 0, 0, 0.15, 0.16, 0.14], "Al in a cycle": [46000, 770000, 4300000, 2900000, 17000, 81000, 410000], "Co from the precursor alone, with no sink for its carbon": [0, 0.0096, 0, 0, 0, 0, 0], "Co from the precursor alone, if its residues can form solids, and its carbon graphite, with no barrier": [0, 0.012, 0, 0, 0, 0, 0], "atoms from AlH3(N(CH3)3) alone, in one dose after a long exposure of the clean face": [46000, 770000, 4300000, 2900000, 17000, 81000, 410000], "C left in broken ligands by its first dose": [15, 15, 12]}, "optB88-vdW": {"outcomes": {"50 to 350 °C": "the cycles deposit an excess of the co-reactant's metal, with solid AlN favoured; the co-reactant by itself, from the clean face, goes on depositing its own metal", "375 to 425 °C": "the cycles deposit an excess of the co-reactant's metal, off the film's composition, with solid AlN favoured; the co-reactant by itself, from the clean face, goes on depositing its own metal", "450 to 550 °C": "the cycles deposit an excess of the co-reactant's metal, off the film's composition, with solid C favoured; the co-reactant by itself, from the clean face, goes on depositing its own metal", "575 to 650 °C": "the cycles deposit an excess of the co-reactant's metal, with solid C favoured; the co-reactant by itself, from the clean face, goes on depositing its own metal"}, "°C": [100, 150, 200, 250, 300, 350, 400], "Co in a cycle": [0, 0, 0.011, 0.082, 0.074, 0.12, 0.21], "Al in a cycle": [1400000, 11000000, 220000, 1100000, 5800000, 11000000, 11000000], "Co from the precursor alone, with no sink for its carbon": [0, 0, 0, 0, 0, 0, 0], "Co from the precursor alone, if its residues can form solids, and its carbon graphite, with no barrier": [0, 0, 0, 0, 0, 0.025, 0.12], "atoms from AlH3(N(CH3)3) alone, in one dose after a long exposure of the clean face": [1400000, 11000000, 220000, 1100000, 5800000, 11000000, 11000000], "C left in broken ligands by its first dose": [15, 16, 16]}, "RPBE": {"outcomes": {"50 to 475 °C": "the cycles deposit an excess of the co-reactant's metal; the co-reactant by itself, from the clean face, goes on depositing its own metal", "500 to 650 °C": "the cycles deposit an excess of the co-reactant's metal, with solid C favoured; the co-reactant by itself, from the clean face, goes on depositing its own metal"}, "°C": [100, 150, 200, 250, 300, 350, 400], "Co in a cycle": [0, 0, 0, 0, 0, 0, 0], "Al in a cycle": [73, 1900, 31000, 310000, 2100000, 10000000, 11000000], "Co from the precursor alone, with no sink for its carbon": [0, 0, 0, 0, 0, 0, 0], "Co from the precursor alone, if its residues can form solids, and its carbon graphite, with no barrier": [0, 0, 0, 0, 0, 0, 0], "atoms from AlH3(N(CH3)3) alone, in one dose after a long exposure of the clean face": [73, 1900, 31000, 310000, 2100000, 10000000, 11000000], "C left in broken ligands by its first dose": [0, 0, 0, 0, 0, 0, 0]}, "rev-vdW-DF2, if every adsorbate crowds every other": {"50 to 100 °C": "the cycles deposit an excess of the co-reactant's metal; the co-reactant by itself, from the clean face, goes on depositing its own metal", "125 to 175 °C": "the cycles deposit an excess of the co-reactant's metal, with solid AlN favoured; the co-reactant by itself, from the clean face, goes on depositing its own metal", "200 to 650 °C": "the cycles deposit an excess of the co-reactant's metal; the co-reactant by itself, from the clean face, goes on depositing its own metal"}}, "one_simulated_cycle": {"about": "Cycle 7 of rev-vdW-DF2's simulation at 300 °C, on each nm². Only the largest amounts are given.", "doses": [{"dose": "Co(iPr-dad)2", "gases_given_off_less_taken_up": {"H2(g)": 2.5, "Co(iPr-dad)2(g)": -0.15, "HCN(g)": 0.014}, "left_after_its_purge": {"Al*": 14, "AlH*": 5.9, "CN*": 2.5, "CCC*": 2.2, "H*": 0.095, "C*": 0.051}, "change_in_solids": {"Al(s)": -0.56, "Co2Al9(s)": 0.073}}, {"dose": "AlH3(N(CH3)3)", "gases_given_off_less_taken_up": {"H2(g)": 3100000, "AlH3(N(CH3)3)(g)": -2000000, "N(CH3)3(g)": 2000000, "HCN(g)": 5.7, "C2H4(g)": 5.2, "CH4(g)": 0.64, "CH3CHCH2(g)": 0.33}, "left_after_its_purge": {"Al*": 14, "AlH*": 6.0, "CN*": 1.9, "C*": 1.2, "CCC*": 1.1, "C2*": 0.12}, "change_in_solids": {"Al(s)": 2000000}}]}, "simulated_window_up_to_400_°C": {"rev-vdW-DF2": "none", "r²SCAN+rVV10": "none", "optB88-vdW": "none", "RPBE": "none", "agreement": "No functional has one.", "rev-vdW-DF2, if every adsorbate crowds every other": "none"}}